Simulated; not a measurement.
{"formula": "CuS", "space_group": "P6_3/mmc", "property": "relaxed structure and ground state", "method": {"name": "rVV10", "program": "VASP 6.6.1", "in_general": "The crystal is relaxed with density functional theory in VASP, a plane-wave PAW code, using rVV10, a nonlocal van der Waals functional, with spin. DFT starts from a learned potential's guess (PET-MAD or PET-OMat) where that lies near the starting structure, and from the starting structure too where the guess goes far. A few collinear magnetic orders are tried wherever a moment survives, and the relaxation keeps the starting symmetry unless such an order lowers it. All this is at 0 K, for perfectly ordered crystals, without zero-point energy, spin–orbit coupling or a Hubbard U. VASP gives the energies, forces and stresses, and our own optimiser moves the atoms and the cell, with the stress corrected for the finite cutoff."}, "structure": {"cell": {"a": 3.826, "c": 16.632}, "sites": [["Cu", "2c", "1/3", "2/3", 0.25], ["Cu", "4f", "1/3", "2/3", 0.6062], ["S", "2d", "1/3", "2/3", 0.75], ["S", "4e", 0, 0, 0.0642]], "relaxed_in": "rVV10", "starting_structure": "a measured one from the Crystallography Open Database", "before_relaxation": {"space_group": "P6_3/mmc", "cell": {"a": 3.796, "c": 16.382}, "sites": [["Cu", "2c", "1/3", "2/3", 0.25], ["Cu", "4f", "1/3", "2/3", 0.6072], ["S", "2d", "1/3", "2/3", 0.75], ["S", "4e", 0, 0, 0.0637]]}}, "values": {"volume_Å3_per_atom": 17.57, "density_g_per_cm3": 4.52, "formation_energy_eV_per_atom": -0.235, "band_gap_eV": 0.0, "magnetic_order": "none"}, "measured": ["Measured at an unlisted temperature: a = 3.796 Å and c = 16.382 Å (Ohmasa et al., Mineralogical Journal, 1977; COD 9009723). The relaxed volume is 3.1% larger. In the measured cell, the relaxed fractional coordinates put every atom within 0.02 Å of its measured place."], "notes_on_the_results": {"notes": ["Relaxed CuS: space group P6_3/mmc, 12 atoms in the primitive cell, 17.57 Å³ per atom, 4.52 g/cm³", "Neighbours: Cu1 has 3 S at 2.21 Å [CuS₃ trigonal plane]. Cu2 has 4 S (3 at 2.32 and 1 at 2.39 Å) [CuS₄ tetrahedron]. S1 has 5 Cu (3 at 2.21 and 2 at 2.39 Å). S2 has 1 S at 2.13 Å and 3 Cu at 2.32 Å. The shortest Cu–Cu distance is 3.26 Å.", "Formation energy: −0.235 eV per atom, from fcc Cu (space group Fm-3m) and orthorhombic S₈ (space group Fddd).", "Magnetism: no moments. No lower state came from starting with parallel spins.", "Band gap (rVV10): none, so it is a metal. The density of states at the Fermi level, averaged over about 0.1 eV, is 0.30 per eV per atom."]}, "run_times": {"this_calculation": ["VASP, rVV10 single point, 4 runs (12 atoms): from 45 s (128 k-points, light settings) to 96 s (363 k-points) on 16 vCPUs, summing to 4.2 min.", "The learned potential PET-OMat, finite-difference Hessian to precondition DFT's relaxation (12 atoms): 10 s on 4 vCPUs (Intel Xeon).", "VASP, rVV10 relaxation (12 atoms, 128 k-points, 3 steps): 2.7 min on 16 vCPUs (AMD EPYC).", "VASP, rVV10 single point with band energies (12 atoms, 300 k-points, bands at 78 k-points): 2.1 min on 16 vCPUs (AMD EPYC).", "Together these used 2.4 vCPU-hours."]}}